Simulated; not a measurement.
{"series": "Core levels after adsorption of AlMe2Cl on α-cristobalite SiO₂(101)", "what_changes": "how the surface is ended", "about": "These values are gathered from the members' own records, and the series may have further members that aren't given here. A pair of members is compared in the methods that have both. The methods disagree on it if two put it in opposite orders, each by more than any stated margin, and it's otherwise too close to tell if one is within that margin. Signs are counted likewise. A percentage is null where the mean size is within the margin. Agreement between methods doesn't show that they're right.", "quantities": [{"quantity": "Al 2p3/2 binding energy from the clean face's vacuum level, in eV", "methods_and_checks": ["Plane-wave PAW DFT in VASP 6.6.1, as the difference of total energies with and without a core hole, corrected on a surface for the hole's periodic images. Each functional takes the same structure, which r²SCAN+rVV10 in our DFT code relaxed, mostly from a learned potential's proposal. Each element's binding energies are tied to one measured line, so the functionals' agreement on their size shows little, and it's their changes between members that test them. The runs have a frozen core, and on our test molecules r²SCAN's 2p shifts of Al, Si, P and S were on average 6 to 7% larger than all-electron PySCF's, by up to 0.6 eV, and some metals' were off by as large a share or more. A small shift whose initial- and final-state parts nearly cancel can be off by a larger one. A member with unlike atoms of an element gives the sort that its note names. Unless the quantity names an element, that atom can be of another element from one member to the next, as the one that binds comes first. Outside metals each face has its own zero, its vacuum level, so a change of binding energy between faces includes that of their potentials, and spectra wouldn't show it as it stands. Members can differ in their site and coverage, and their own records have the known errors."], "members": [{"member": "α-cristobalite SiO₂(101) with 4.9 Si–CH₃ per nm²", "note": "2p3/2 of Al in AlMe2Cl, bonded to 2 C and Cl, and to O of the surface; its sort is unchecked against measurements", "r²SCAN": 78.44, "HSE06": 78.39, "PBEsol": 78.29}, {"member": "α-cristobalite SiO₂(101) with 4.9 F per nm²", "note": "2p3/2 of Al in AlMe2Cl, bonded to 2 C and Cl, and to F of the surface; its sort is unchecked against measurements", "r²SCAN": 79.68, "HSE06": 79.65, "PBEsol": 79.53}, {"member": "α-cristobalite SiO₂(101) with 4.9 single silanols per nm²", "note": "2p3/2 of Al in AlMe2Cl, bonded to 2 C and Cl, and to O of the surface; its sort is unchecked against measurements", "r²SCAN": 79.24, "HSE06": 79.2, "PBEsol": 79.12}, {"member": "α-cristobalite SiO₂(101) with 2.4 OSiMe₃ and 2.4 OH per nm²", "note": "2p3/2 of Al in AlMe2Cl, bonded to 2 C and Cl, and to O of the surface; its sort is unchecked against measurements", "r²SCAN": 78.37, "HSE06": 78.3, "PBEsol": 78.21}], "agreement": {"margin": 0.1, "all methods": {"on_each_member's_sign": {"agree": 4, "disagree": 0}, "on_each_pair's_order": {"agree": 5, "disagree": 0, "too_close_to_tell": 1}}, "HSE06 against r²SCAN": {"on_each_member's_sign": {"agree": 4, "disagree": 0}, "on_each_pair's_order": {"agree": 5, "disagree": 0, "too_close_to_tell": 1}, "mean_difference": -0.0475, "mean_absolute_difference_as_percent_of_the_mean_size": 0.1, "mean_absolute_difference_in_changes_between_members_as_percent_of_their_mean_size": 2.7}, "PBEsol against r²SCAN": {"on_each_member's_sign": {"agree": 4, "disagree": 0}, "on_each_pair's_order": {"agree": 5, "disagree": 0, "too_close_to_tell": 1}, "mean_difference": -0.145, "mean_absolute_difference_as_percent_of_the_mean_size": 0.2, "mean_absolute_difference_in_changes_between_members_as_percent_of_their_mean_size": 2.5}}}, {"quantity": "shift from free AlMe2Cl's Al bonded to 2 C and Cl, in eV", "methods_and_checks": ["Plane-wave PAW DFT in VASP 6.6.1, as the difference of total energies with and without a core hole, corrected on a surface for the hole's periodic images. Each functional takes the same structure, which r²SCAN+rVV10 in our DFT code relaxed, mostly from a learned potential's proposal. Each element's binding energies are tied to one measured line, so the functionals' agreement on their size shows little, and it's their changes between members that test them. The runs have a frozen core, and on our test molecules r²SCAN's 2p shifts of Al, Si, P and S were on average 6 to 7% larger than all-electron PySCF's, by up to 0.6 eV, and some metals' were off by as large a share or more. A small shift whose initial- and final-state parts nearly cancel can be off by a larger one. A member with unlike atoms of an element gives the sort that its note names. Unless the quantity names an element, that atom can be of another element from one member to the next, as the one that binds comes first. Outside metals each face has its own zero, its vacuum level, so a change of binding energy between faces includes that of their potentials, and spectra wouldn't show it as it stands. Members can differ in their site and coverage, and their own records have the known errors."], "members": [{"member": "α-cristobalite SiO₂(101) with 4.9 Si–CH₃ per nm²", "note": "2p3/2 of Al in AlMe2Cl, bonded to 2 C and Cl, and to O of the surface; counted from free AlMe2Cl's Al bonded to 2 C and Cl; its sort is unchecked against measurements", "r²SCAN": -2.01, "HSE06": -2.05, "PBEsol": -2.07}, {"member": "α-cristobalite SiO₂(101) with 4.9 F per nm²", "note": "2p3/2 of Al in AlMe2Cl, bonded to 2 C and Cl, and to F of the surface; counted from free AlMe2Cl's Al bonded to 2 C and Cl; its sort is unchecked against measurements", "r²SCAN": -0.77, "HSE06": -0.78, "PBEsol": -0.83}, {"member": "α-cristobalite SiO₂(101) with 4.9 single silanols per nm²", "note": "2p3/2 of Al in AlMe2Cl, bonded to 2 C and Cl, and to O of the surface; counted from free AlMe2Cl's Al bonded to 2 C and Cl; its sort is unchecked against measurements", "r²SCAN": -1.21, "HSE06": -1.24, "PBEsol": -1.25}, {"member": "α-cristobalite SiO₂(101) with 2.4 OSiMe₃ and 2.4 OH per nm²", "note": "2p3/2 of Al in AlMe2Cl, bonded to 2 C and Cl, and to O of the surface; counted from free AlMe2Cl's Al bonded to 2 C and Cl; its sort is unchecked against measurements", "r²SCAN": -2.08, "HSE06": -2.13, "PBEsol": -2.16}], "agreement": {"margin": 0.1, "all methods": {"on_each_member's_sign": {"agree": 4, "disagree": 0}, "on_each_pair's_order": {"agree": 5, "disagree": 0, "too_close_to_tell": 1}}, "HSE06 against r²SCAN": {"on_each_member's_sign": {"agree": 4, "disagree": 0}, "on_each_pair's_order": {"agree": 5, "disagree": 0, "too_close_to_tell": 1}, "mean_difference": -0.0325, "mean_absolute_difference_as_percent_of_the_mean_size": 2.1, "mean_absolute_difference_in_changes_between_members_as_percent_of_their_mean_size": 2.7}, "PBEsol against r²SCAN": {"on_each_member's_sign": {"agree": 4, "disagree": 0}, "on_each_pair's_order": {"agree": 5, "disagree": 0, "too_close_to_tell": 1}, "mean_difference": -0.06, "mean_absolute_difference_as_percent_of_the_mean_size": 4.0, "mean_absolute_difference_in_changes_between_members_as_percent_of_their_mean_size": 2.5}}}, {"quantity": "Cl 2p3/2 binding energy from the clean face's vacuum level, in eV", "methods_and_checks": ["Plane-wave PAW DFT in VASP 6.6.1, as the difference of total energies with and without a core hole, corrected on a surface for the hole's periodic images. Each functional takes the same structure, which r²SCAN+rVV10 in our DFT code relaxed, mostly from a learned potential's proposal. Each element's binding energies are tied to one measured line, so the functionals' agreement on their size shows little, and it's their changes between members that test them. The runs have a frozen core, and on our test molecules r²SCAN's 2p shifts of Al, Si, P and S were on average 6 to 7% larger than all-electron PySCF's, by up to 0.6 eV, and some metals' were off by as large a share or more. A small shift whose initial- and final-state parts nearly cancel can be off by a larger one. A member with unlike atoms of an element gives the sort that its note names. Unless the quantity names an element, that atom can be of another element from one member to the next, as the one that binds comes first. Outside metals each face has its own zero, its vacuum level, so a change of binding energy between faces includes that of their potentials, and spectra wouldn't show it as it stands. Members can differ in their site and coverage, and their own records have the known errors."], "members": [{"member": "α-cristobalite SiO₂(101) with 4.9 Si–CH₃ per nm²", "note": "2p3/2 of Cl in AlMe2Cl, bonded to Al; its sort is unchecked against measurements", "r²SCAN": 203.31, "HSE06": 203.26, "PBEsol": 203.32}, {"member": "α-cristobalite SiO₂(101) with 4.9 F per nm²", "note": "2p3/2 of Cl in AlMe2Cl, bonded to Al; its sort is unchecked against measurements", "r²SCAN": 204.6, "HSE06": 204.57, "PBEsol": 204.56}, {"member": "α-cristobalite SiO₂(101) with 4.9 single silanols per nm²", "note": "2p3/2 of Cl in AlMe2Cl, bonded to Al; its sort is unchecked against measurements", "r²SCAN": 204.63, "HSE06": 204.6, "PBEsol": 204.65}, {"member": "α-cristobalite SiO₂(101) with 2.4 OSiMe₃ and 2.4 OH per nm²", "note": "2p3/2 of Cl in AlMe2Cl, bonded to Al; its sort is unchecked against measurements", "r²SCAN": 203.25, "HSE06": 203.19, "PBEsol": 203.23}], "agreement": {"margin": 0.1, "all methods": {"on_each_member's_sign": {"agree": 4, "disagree": 0}, "on_each_pair's_order": {"agree": 4, "disagree": 0, "too_close_to_tell": 2}}, "HSE06 against r²SCAN": {"on_each_member's_sign": {"agree": 4, "disagree": 0}, "on_each_pair's_order": {"agree": 4, "disagree": 0, "too_close_to_tell": 2}, "mean_difference": -0.0425, "mean_absolute_difference_as_percent_of_the_mean_size": 0.0, "mean_absolute_difference_in_changes_between_members_as_percent_of_their_mean_size": 2.0}, "PBEsol against r²SCAN": {"on_each_member's_sign": {"agree": 4, "disagree": 0}, "on_each_pair's_order": {"agree": 4, "disagree": 0, "too_close_to_tell": 2}, "mean_difference": -0.0075, "mean_absolute_difference_as_percent_of_the_mean_size": 0.0, "mean_absolute_difference_in_changes_between_members_as_percent_of_their_mean_size": 3.9}}}, {"quantity": "shift from free AlMe2Cl's Cl bonded to Al, in eV", "methods_and_checks": ["Plane-wave PAW DFT in VASP 6.6.1, as the difference of total energies with and without a core hole, corrected on a surface for the hole's periodic images. Each functional takes the same structure, which r²SCAN+rVV10 in our DFT code relaxed, mostly from a learned potential's proposal. Each element's binding energies are tied to one measured line, so the functionals' agreement on their size shows little, and it's their changes between members that test them. The runs have a frozen core, and on our test molecules r²SCAN's 2p shifts of Al, Si, P and S were on average 6 to 7% larger than all-electron PySCF's, by up to 0.6 eV, and some metals' were off by as large a share or more. A small shift whose initial- and final-state parts nearly cancel can be off by a larger one. A member with unlike atoms of an element gives the sort that its note names. Unless the quantity names an element, that atom can be of another element from one member to the next, as the one that binds comes first. Outside metals each face has its own zero, its vacuum level, so a change of binding energy between faces includes that of their potentials, and spectra wouldn't show it as it stands. Members can differ in their site and coverage, and their own records have the known errors."], "members": [{"member": "α-cristobalite SiO₂(101) with 4.9 Si–CH₃ per nm²", "note": "2p3/2 of Cl in AlMe2Cl, bonded to Al; counted from free AlMe2Cl's Cl bonded to Al; its sort is unchecked against measurements", "r²SCAN": -2.04, "HSE06": -2.06, "PBEsol": -2.05}, {"member": "α-cristobalite SiO₂(101) with 4.9 F per nm²", "note": "2p3/2 of Cl in AlMe2Cl, bonded to Al; counted from free AlMe2Cl's Cl bonded to Al; its sort is unchecked against measurements", "r²SCAN": -0.75, "HSE06": -0.76, "PBEsol": -0.81}, {"member": "α-cristobalite SiO₂(101) with 4.9 single silanols per nm²", "note": "2p3/2 of Cl in AlMe2Cl, bonded to Al; counted from free AlMe2Cl's Cl bonded to Al; its sort is unchecked against measurements", "r²SCAN": -0.72, "HSE06": -0.73, "PBEsol": -0.71}, {"member": "α-cristobalite SiO₂(101) with 2.4 OSiMe₃ and 2.4 OH per nm²", "note": "2p3/2 of Cl in AlMe2Cl, bonded to Al; counted from free AlMe2Cl's Cl bonded to Al; its sort is unchecked against measurements", "r²SCAN": -2.1, "HSE06": -2.14, "PBEsol": -2.14}], "agreement": {"margin": 0.1, "all methods": {"on_each_member's_sign": {"agree": 4, "disagree": 0}, "on_each_pair's_order": {"agree": 4, "disagree": 0, "too_close_to_tell": 2}}, "HSE06 against r²SCAN": {"on_each_member's_sign": {"agree": 4, "disagree": 0}, "on_each_pair's_order": {"agree": 4, "disagree": 0, "too_close_to_tell": 2}, "mean_difference": -0.02, "mean_absolute_difference_as_percent_of_the_mean_size": 1.4, "mean_absolute_difference_in_changes_between_members_as_percent_of_their_mean_size": 1.8}, "PBEsol against r²SCAN": {"on_each_member's_sign": {"agree": 4, "disagree": 0}, "on_each_pair's_order": {"agree": 4, "disagree": 0, "too_close_to_tell": 2}, "mean_difference": -0.025, "mean_absolute_difference_as_percent_of_the_mean_size": 2.1, "mean_absolute_difference_in_changes_between_members_as_percent_of_their_mean_size": 4.4}}}, {"quantity": "C 1s binding energy from the clean face's vacuum level, in eV", "methods_and_checks": ["Plane-wave PAW DFT in VASP 6.6.1, as the difference of total energies with and without a core hole, corrected on a surface for the hole's periodic images. Each functional takes the same structure, which r²SCAN+rVV10 in our DFT code relaxed, mostly from a learned potential's proposal. Each element's binding energies are tied to one measured line, so the functionals' agreement on their size shows little, and it's their changes between members that test them. The runs have a frozen core, and on our test molecules r²SCAN's 2p shifts of Al, Si, P and S were on average 6 to 7% larger than all-electron PySCF's, by up to 0.6 eV, and some metals' were off by as large a share or more. A small shift whose initial- and final-state parts nearly cancel can be off by a larger one. A member with unlike atoms of an element gives the sort that its note names. Unless the quantity names an element, that atom can be of another element from one member to the next, as the one that binds comes first. Outside metals each face has its own zero, its vacuum level, so a change of binding energy between faces includes that of their potentials, and spectra wouldn't show it as it stands. Members can differ in their site and coverage, and their own records have the known errors."], "members": [{"member": "α-cristobalite SiO₂(101) with 4.9 Si–CH₃ per nm²", "note": "1s of C in AlMe2Cl, bonded to 3 H and Al; its sort is unchecked against measurements", "r²SCAN": 288.0, "HSE06": 288.02, "PBEsol": 288.07}, {"member": "α-cristobalite SiO₂(101) with 4.9 F per nm²", "note": "1s of C in AlMe2Cl, bonded to 3 H and Al; its sort is unchecked against measurements", "r²SCAN": 289.09, "HSE06": 289.13, "PBEsol": 289.16}, {"member": "α-cristobalite SiO₂(101) with 4.9 single silanols per nm²", "note": "1s of C in AlMe2Cl, bonded to 3 H and Al; the mean of 1 at 288.76 and 1 at 289.00 in r²SCAN; its sort is unchecked against measurements", "r²SCAN": 288.88, "HSE06": 288.92, "PBEsol": 288.97}, {"member": "α-cristobalite SiO₂(101) with 2.4 OSiMe₃ and 2.4 OH per nm²", "note": "1s of C in AlMe2Cl, bonded to 3 H and Al; its sort is unchecked against measurements", "r²SCAN": 288.03, "HSE06": 288.06, "PBEsol": 288.09}], "agreement": {"margin": 0.1, "all methods": {"on_each_member's_sign": {"agree": 4, "disagree": 0}, "on_each_pair's_order": {"agree": 5, "disagree": 0, "too_close_to_tell": 1}}, "HSE06 against r²SCAN": {"on_each_member's_sign": {"agree": 4, "disagree": 0}, "on_each_pair's_order": {"agree": 5, "disagree": 0, "too_close_to_tell": 1}, "mean_difference": 0.0325, "mean_absolute_difference_as_percent_of_the_mean_size": 0.0, "mean_absolute_difference_in_changes_between_members_as_percent_of_their_mean_size": 1.7}, "PBEsol against r²SCAN": {"on_each_member's_sign": {"agree": 4, "disagree": 0}, "on_each_pair's_order": {"agree": 5, "disagree": 0, "too_close_to_tell": 1}, "mean_difference": 0.0725, "mean_absolute_difference_as_percent_of_the_mean_size": 0.0, "mean_absolute_difference_in_changes_between_members_as_percent_of_their_mean_size": 2.2}}}, {"quantity": "shift from free AlMe2Cl's C bonded to 3 H and Al, in eV", "methods_and_checks": ["Plane-wave PAW DFT in VASP 6.6.1, as the difference of total energies with and without a core hole, corrected on a surface for the hole's periodic images. Each functional takes the same structure, which r²SCAN+rVV10 in our DFT code relaxed, mostly from a learned potential's proposal. Each element's binding energies are tied to one measured line, so the functionals' agreement on their size shows little, and it's their changes between members that test them. The runs have a frozen core, and on our test molecules r²SCAN's 2p shifts of Al, Si, P and S were on average 6 to 7% larger than all-electron PySCF's, by up to 0.6 eV, and some metals' were off by as large a share or more. A small shift whose initial- and final-state parts nearly cancel can be off by a larger one. A member with unlike atoms of an element gives the sort that its note names. Unless the quantity names an element, that atom can be of another element from one member to the next, as the one that binds comes first. Outside metals each face has its own zero, its vacuum level, so a change of binding energy between faces includes that of their potentials, and spectra wouldn't show it as it stands. Members can differ in their site and coverage, and their own records have the known errors."], "members": [{"member": "α-cristobalite SiO₂(101) with 4.9 Si–CH₃ per nm²", "note": "1s of C in AlMe2Cl, bonded to 3 H and Al; counted from free AlMe2Cl's C bonded to 3 H and Al; its sort is unchecked against measurements", "r²SCAN": -1.9, "HSE06": -1.92, "PBEsol": -1.93}, {"member": "α-cristobalite SiO₂(101) with 4.9 F per nm²", "note": "1s of C in AlMe2Cl, bonded to 3 H and Al; counted from free AlMe2Cl's C bonded to 3 H and Al; its sort is unchecked against measurements", "r²SCAN": -0.82, "HSE06": -0.81, "PBEsol": -0.84}, {"member": "α-cristobalite SiO₂(101) with 4.9 single silanols per nm²", "note": "1s of C in AlMe2Cl, bonded to 3 H and Al; the mean of 1 at -1.14 and 1 at -0.91 in r²SCAN; counted from free AlMe2Cl's C bonded to 3 H and Al; its sort is unchecked against measurements", "r²SCAN": -1.02, "HSE06": -1.03, "PBEsol": -1.03}, {"member": "α-cristobalite SiO₂(101) with 2.4 OSiMe₃ and 2.4 OH per nm²", "note": "1s of C in AlMe2Cl, bonded to 3 H and Al; counted from free AlMe2Cl's C bonded to 3 H and Al; its sort is unchecked against measurements", "r²SCAN": -1.87, "HSE06": -1.89, "PBEsol": -1.9}], "agreement": {"margin": 0.1, "all methods": {"on_each_member's_sign": {"agree": 4, "disagree": 0}, "on_each_pair's_order": {"agree": 5, "disagree": 0, "too_close_to_tell": 1}}, "HSE06 against r²SCAN": {"on_each_member's_sign": {"agree": 4, "disagree": 0}, "on_each_pair's_order": {"agree": 5, "disagree": 0, "too_close_to_tell": 1}, "mean_difference": -0.01, "mean_absolute_difference_as_percent_of_the_mean_size": 1.1, "mean_absolute_difference_in_changes_between_members_as_percent_of_their_mean_size": 2.4}, "PBEsol against r²SCAN": {"on_each_member's_sign": {"agree": 4, "disagree": 0}, "on_each_pair's_order": {"agree": 5, "disagree": 0, "too_close_to_tell": 1}, "mean_difference": -0.0225, "mean_absolute_difference_as_percent_of_the_mean_size": 1.6, "mean_absolute_difference_in_changes_between_members_as_percent_of_their_mean_size": 1.7}}}, {"quantity": "shift from the substrate's own line, of a surface atom that the species has changed, in eV", "methods_and_checks": ["Plane-wave PAW DFT in VASP 6.6.1, as the difference of total energies with and without a core hole, corrected on a surface for the hole's periodic images. Each functional takes the same structure, which r²SCAN+rVV10 in our DFT code relaxed, mostly from a learned potential's proposal. Each element's binding energies are tied to one measured line, so the functionals' agreement on their size shows little, and it's their changes between members that test them. The runs have a frozen core, and on our test molecules r²SCAN's 2p shifts of Al, Si, P and S were on average 6 to 7% larger than all-electron PySCF's, by up to 0.6 eV, and some metals' were off by as large a share or more. A small shift whose initial- and final-state parts nearly cancel can be off by a larger one. A member with unlike atoms of an element gives the sort that its note names. Unless the quantity names an element, that atom can be of another element from one member to the next, as the one that binds comes first. Outside metals each face has its own zero, its vacuum level, so a change of binding energy between faces includes that of their potentials, and spectra wouldn't show it as it stands. Members can differ in their site and coverage, and their own records have the known errors."], "members": [{"member": "α-cristobalite SiO₂(101) with 4.9 Si–CH₃ per nm²", "note": "1s of surface O bonded to 2 Si, and to Al of the species; its sort is unchecked against measurements", "r²SCAN": 1.03, "HSE06": 1.04, "PBEsol": 0.98}, {"member": "α-cristobalite SiO₂(101) with 4.9 single silanols per nm²", "note": "1s of surface O bonded to H and Si, and to Al of the species; its sort is unchecked against measurements", "r²SCAN": 1.65, "HSE06": 1.65, "PBEsol": 1.56}, {"member": "α-cristobalite SiO₂(101) with 2.4 OSiMe₃ and 2.4 OH per nm²", "note": "1s of surface O bonded to H and Si, and to Al of the species; its sort is unchecked against measurements", "r²SCAN": 1.92, "HSE06": 1.92, "PBEsol": 1.81}], "agreement": {"margin": 0.1, "all methods": {"on_each_member's_sign": {"agree": 3, "disagree": 0}, "on_each_pair's_order": {"agree": 3, "disagree": 0}}, "HSE06 against r²SCAN": {"on_each_member's_sign": {"agree": 3, "disagree": 0}, "on_each_pair's_order": {"agree": 3, "disagree": 0}, "mean_difference": 0.00333, "mean_absolute_difference_as_percent_of_the_mean_size": 0.2, "mean_absolute_difference_in_changes_between_members_as_percent_of_their_mean_size": 1.1}, "PBEsol against r²SCAN": {"on_each_member's_sign": {"agree": 3, "disagree": 0}, "on_each_pair's_order": {"agree": 3, "disagree": 0}, "mean_difference": -0.0833, "mean_absolute_difference_as_percent_of_the_mean_size": 5.4, "mean_absolute_difference_in_changes_between_members_as_percent_of_their_mean_size": 6.7}}}]}